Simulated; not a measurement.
{"formula": "LaYO3", "space_group": "Pnma", "property": "Raman spectrum", "method": {"name": "harmonic modes at Γ, from force constants, Born charges and Raman tensors by perturbation theory in r²SCAN, with Placzek's formula for a powder's areas at 532 nm and 300 K, off resonance", "program": "The DFT code, with our own scripts for the modes, their symmetries and their areas", "known_error": "In our tests on 40 insulators, half of 110 measured Raman lines were met within 1.4%, and nine in ten within 7%; the line of largest area was the one that is measured strongest in 8 of 10 crystals (whose spectra we took from memory), and no efficiency was set against a measured one."}, "notes": ["Strongest means of largest area. Widths aren't calculated, and a narrow line may stand taller.", "Only a few kinds of bond are examined in naming a mode's motion, so it may also stretch others.", "Wavevectors q are in the reciprocal axes of the conventional cell.", "The remaining notes are on the crystal's structure and ground state.", "The gap in r²SCAN is typically 20 to 30% too narrow, by our tests."], "caution": "Some of these results are doubtful; see the notes after them.", "values": {"lines_allowed_by_symmetry": 24, "strongest_line_cm-1": 362, "strongest_line_percent_of_area": 15, "strongest_line_efficiency_1e-9_per_cm_per_sr": 71, "total_efficiency_1e-9_per_cm_per_sr": 480, "lines": [{"frequency_cm-1": 87, "symmetry": "B3g", "area_percent_of_strongest": 25, "kinetic_energy_and_motion": "La 79%, O 21%"}, {"frequency_cm-1": 98, "symmetry": "Ag", "area_percent_of_strongest": 29, "kinetic_energy_and_motion": "La 77%, O 23%; stretches La–O"}, {"frequency_cm-1": 99, "symmetry": "B1g", "area_percent_of_strongest": 19, "kinetic_energy_and_motion": "La 50%, O 50%"}, {"frequency_cm-1": 111, "symmetry": "Ag", "area_percent_of_strongest": 14, "kinetic_energy_and_motion": "La 78%, O 22%"}, {"frequency_cm-1": 111, "symmetry": "B2g", "area_percent_of_strongest": "<1", "kinetic_energy_and_motion": "La 98%"}, {"frequency_cm-1": 146, "symmetry": "B2g", "area_percent_of_strongest": 19, "kinetic_energy_and_motion": "La 96%"}, {"frequency_cm-1": 166, "symmetry": "B1g", "area_percent_of_strongest": 76, "kinetic_energy_and_motion": "O 61%, La 39%; stretches La–O"}, {"frequency_cm-1": 206, "symmetry": "Ag", "area_percent_of_strongest": 45, "kinetic_energy_and_motion": "O 57%, La 43%; stretches La–O"}, {"frequency_cm-1": 244, "symmetry": "B2g", "area_percent_of_strongest": 37, "kinetic_energy_and_motion": "O 97%; stretches La–O"}, {"frequency_cm-1": 247, "symmetry": "B3g", "area_percent_of_strongest": "<1", "kinetic_energy_and_motion": "O 79%, La 21%"}, {"frequency_cm-1": 254, "symmetry": "Ag", "area_percent_of_strongest": 66, "kinetic_energy_and_motion": "O 99%; stretches La–O"}, {"frequency_cm-1": 308, "symmetry": "B2g", "area_percent_of_strongest": 32, "kinetic_energy_and_motion": "O 99%"}, {"frequency_cm-1": 340, "symmetry": "B1g", "area_percent_of_strongest": 23, "kinetic_energy_and_motion": "O 93%; stretches La–O and Y–O"}, {"frequency_cm-1": 362, "symmetry": "Ag", "area_percent_of_strongest": 100, "kinetic_energy_and_motion": "O 100%; stretches La–O"}, {"frequency_cm-1": 376, "symmetry": "B2g", "area_percent_of_strongest": 29, "kinetic_energy_and_motion": "O 99%; stretches La–O"}, {"frequency_cm-1": 377, "symmetry": "B3g", "area_percent_of_strongest": 65, "kinetic_energy_and_motion": "O 100%; stretches La–O"}, {"frequency_cm-1": 406, "symmetry": "Ag", "area_percent_of_strongest": 26, "kinetic_energy_and_motion": "O 100%; stretches La–O"}, {"frequency_cm-1": 434, "symmetry": "B3g", "area_percent_of_strongest": 32, "kinetic_energy_and_motion": "O 100%; stretches Y–O"}, {"frequency_cm-1": 467, "symmetry": "B1g", "area_percent_of_strongest": 14, "kinetic_energy_and_motion": "O 100%; stretches Y–O"}, {"frequency_cm-1": 474, "symmetry": "Ag", "area_percent_of_strongest": 20, "kinetic_energy_and_motion": "O 100%; stretches Y–O"}, {"frequency_cm-1": 492, "symmetry": "B2g", "area_percent_of_strongest": 9, "kinetic_energy_and_motion": "O 100%; stretches La–O"}, {"frequency_cm-1": 550, "symmetry": "B1g", "area_percent_of_strongest": 2, "kinetic_energy_and_motion": "O 96%; stretches Y–O"}, {"frequency_cm-1": 607, "symmetry": "B3g", "area_percent_of_strongest": 3, "kinetic_energy_and_motion": "O 100%; stretches Y–O"}, {"frequency_cm-1": 608, "symmetry": "B2g", "area_percent_of_strongest": "<1", "kinetic_energy_and_motion": "O 100%; stretches Y–O"}], "optical_modes_by_where_symmetry_allows_them": {"Raman": "7Ag + 5B1g + 7B2g + 5B3g", "infrared": "9B1u + 7B2u + 9B3u", "neither Raman nor infrared": "8Au"}, "mean_electronic_permittivity": 4.25}, "structure": {"cell": {"a": 6.089, "b": 8.526, "c": 5.884}, "sites": [["La", "4c", 0.049, 0.25, 0.4843], ["Y", "4a", 0, 0, 0], ["O", "4c", 0.4405, 0.25, 0.6296], ["O", "8d", 0.1937, 0.569, 0.692]], "relaxed_in": "r²SCAN", "starting_structure": "a calculated one from the Materials Project"}, "ground_state": {"method": "r²SCAN", "program": "dft", "energy_above_hull_meV_per_atom": 16, "magnetic_order": "none"}, "notes_on_the_results": {"notes": ["The line at 166 cm⁻¹ is 76% as strong as the strongest, so the calculation's error could make them change places.", "In the vibration at 362 cm⁻¹, with the largest move of an atom taken as 0.1 Å, the first-order changes of length include 0.00 to +0.03 Å for Y–O (2.24 to 2.29 Å long, and changing most at 2.29) and −0.10 to +0.04 Å for La–O (2.37 to 2.79 Å long, and changing most at 2.37).", "Its harmonic spectrum, by frozen waves, has a mode of 15i cm⁻¹ at q = (1/2, 0, 1/2), so the crystal may distort at 0 K, and all of this is for the undistorted structure."]}, "run_times": {"this_property": ["r²SCAN DFPT Γ-point phonons, permittivity and Born charges with their ground state (20 atoms, 36 k-points, further k-points of its own for the field's response): 5 s on one H100 GPU.", "r²SCAN DFPT Raman tensors and χ⁽²⁾ with their ground state (20 atoms, 18 k-points, further k-points of its own for the field's response): 73 s on 16 vCPUs (AMD EPYC).", "Together these used 19 vCPU-minutes and 5 s of an H100."]}}